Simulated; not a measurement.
{"formula": "Ca2Pd6P3", "space_group": "P-62m", "property": "plasma frequency and Fermi velocity", "method": {"name": "r²SCAN", "program": "The DFT code and BoltzTraP2 26.3.1", "known_error": "In our tests on 28 metals, its plasma frequencies missed the measured ones by 13% in the median and were mostly too high, most of all in the magnets Fe and FeSn, at 1.7 and 2.6 times the measured."}, "notes": ["BoltzTraP2 interpolated the bands from 108 irreducible k-points. The sums over the Fermi surface are at 300 K, without spin–orbit coupling. The plasma frequency is Drude's, unscreened. All electrons are taken to have one mean free path λ, which isn't calculated. Correlations that make electrons heavier are left out."], "structure": {"cell": {"a": 7.188, "c": 4.229}, "sites": [["Ca", "2c", "1/3", "2/3", 0], ["Pd", "3f", 0.2179, 0, 0], ["Pd", "3g", 0.6966, 0, 0.5], ["P", "3g", 0.3666, 0, 0.5]], "relaxed_in": "r²SCAN", "starting_structure": "a calculated one from the Open Quantum Materials Database"}, "values": {"plasma_frequency_eV": 2.97, "rms_fermi_velocity_1e5_m_per_s": 4.9, "resistivity_times_mean_free_path_1e-16_ohm_m2": 28.4, "lowest_plasma_frequency_eV": 2.63, "highest_plasma_frequency_eV": 3.55, "resistivity_times_mean_free_path_along_best_axis_1e-16_ohm_m2": 19.5, "resistivity_times_mean_free_path_along_worst_axis_1e-16_ohm_m2": 36.7}, "ground_state": {"method": "r²SCAN", "program": "dft", "energy_above_hull_meV_per_atom": 14, "magnetic_order": "none"}, "notes_on_the_results": {"notes": ["The plasma frequency is 2.63 eV in the ab plane and 3.55 along c, with a root mean square of 2.97. On their own k-mesh, these sums have 0.24 states per eV and atom at the Fermi level.", "The resistivity times λ is 36.7 × 10⁻¹⁶ Ω m² in the ab plane and 19.5 along c, with a harmonic mean of 28.4."]}, "run_times": {"this_property": ["r²SCAN single point with band energies (11 atoms, 324 k-points, bands at 48 k-points): 32 s on 4 vCPUs (AMD EPYC).", "r²SCAN single point with band energies, 2 runs (11 atoms, 324 k-points): 15 s (bands at 108 k-points) and 34 s (bands at 320 k-points) on 16 vCPUs (AMD EPYC).", "BoltzTraP2, band interpolation and Boltzmann transport, 2 runs (11 atoms, 5 bands): 3 s (48 irreducible k-points) and 3 s (108 irreducible k-points) on 4 vCPUs (AMD EPYC).", "Together these used 16 vCPU-minutes."]}}